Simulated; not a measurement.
{"formula": "MoRu4Al3", "space_group": "P4/mmm", "property": "optical response and colour of a metal", "method": {"name": "r²SCAN", "program": "dft", "known_error": "In our tests on 21 metals, its reflectance near 633 nm missed the measured one by 4 percentage points in the median, but by 19 to 28 in copper, TiN and AuAl₂, and in an earlier test by 38 in VN."}, "notes": ["The spectrum is that of independent particles, without local fields or spin–orbit coupling. The free electrons' damping isn't calculated, but taken as 0.1 eV. The transitions between bands are smeared by 0.1 eV, and their lifetimes, which would smooth peaks and dips, are left out.", "A reflectance is a flat surface's at normal incidence, and the colour is that of its mirror reflection in daylight. They and ε are means over polarisations. The film is free-standing and has that mean ε, and the sunlight is AM1.5G. The sphere is far smaller than the wavelength, and a value for a range is a mean over photon energy.", "The lowest plasmon is taken as the first energy at which ε₁ rises through zero with an ε₂ under 2, or under 5 if that zero is sharp. The strongest peak of energy loss can lie far higher. Over 8 eV ε₁ often grazes zero, so the plasmon can be many eV wide, and another zero could have counted. Its energy hasn't been tested against measurement."], "values": {"unscreened_plasma_energy_of_free_electrons_eV": 4.14, "least_unscreened_plasma_energy_over_polarisations_eV": 3.58, "polarisation_of_plasmon_and_onset": "across c", "lowest_plasmon_eV": 23.55, "interband_onset_eV": null, "reflectance_percent": {"450 nm": 53, "550 nm": 54, "633 nm": 53, "650 nm": 53}, "permittivity_at_633_nm": {"ε1": 16, "ε2": 26}, "interband_ε2": {"0.5 eV": 20, "0.75 eV": 19, "1 eV": 15, "1.25 eV": 13, "1.5 eV": 22, "2 eV": 26, "3 eV": 27, "5 eV": 9.4}, "colour_CIELAB": {"L*": 78, "a*": -2, "b*": 0, "C*": 2}, "sunlight_absorbed_by_an_opaque_piece_percent": 47, "daylight_through_a_10_nm_film_percent": 15, "width_of_hyperbolic_range_eV": 0.0, "absorption_of_a_small_sphere_in_water_um2_per_um3": {"400 to 700 nm": 7.8, "700 to 1350 nm": 3.7}, "mean_interband_ε2_from_800_to_2500_nm": 17}, "structure": {"cell": {"a": 4.255, "c": 6.025}, "sites": [["Mo", "1a", 0, 0, 0], ["Ru", "4i", 0, 0.5, 0.2513], ["Al", "1b", 0, 0, 0.5], ["Al", "1c", 0.5, 0.5, 0], ["Al", "1d", 0.5, 0.5, 0.5]], "relaxed_in": "r²SCAN", "starting_structure": "a calculated one from the Alexandria database"}, "ground_state": {"method": "r²SCAN", "program": "dft", "energy_above_hull_meV_per_atom": 0, "magnetic_order": "none"}, "notes_on_the_results": {"notes": ["The free electrons' plasma energy is 4.14 eV (4.4 across c and 3.6 along c). The plasmon is given for light polarised across c, where the crystal conducts best. That polarisation's ε₁ first rises through zero at 0.93 eV, but with an ε₂ of 13 that is too damped to count as a plasmon. The lowest zero that is sharp, or has little loss, is the plasmon at 23.55 eV. By axis, the lowest plasmons are: none under 8 eV (a zero at 0.93 eV is too damped) across c and 6.15 eV (a zero at 0.53 eV is too damped) along c.", "Up to 8 eV, the mean ε₂ of the transitions between bands has local peaks of 29 at 2.4 eV and 30 at 3.1 eV. For light polarised across c, the ε₂ of the transitions between bands is already over 1 at 0.3 eV, the lowest energy that is looked at, so no onset is given. A clear window, in which it stays under 1 just above the plasmon, is looked for only where the plasmon lies under 5 eV.", "At 633 nm, depending on the polarisation, it reflects 54% across c and 52% along c, a contrast of 2 points.", "Between 0.5 and 5 eV, a small sphere of it in water absorbs with its most prominent peak at 0.96 eV, where its cross-section for each volume is 5.7 μm² per μm³ and ε is 1.5 + 12i for the polarisation that absorbs most. By 5 eV that cross-section has risen further, to 56. The sphere's plasmon needs ε₁ near −3.5 and a small ε₂.", "From 6.47 eV to 6.96 eV, ε₁ is negative for one polarisation and positive for another, and that is the widest of several such stretches. But to count as hyperbolic it has to be larger in size than ε₂ in both, and no such range is 0.05 eV wide. Within that stretch it comes nearest at 6.57 eV, where ε is −0.63 + 6.0i across c and 0.55 + 5.3i along c."]}, "run_times": {"this_property": ["r²SCAN single point with independent-particle optics (8 atoms, 490 k-points, 245-point k-mesh for the optics, 105 bands, k·p interpolation between the k-points): 49 s on 4 vCPUs (AMD EPYC)."]}}